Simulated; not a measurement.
{"formula": "Na2SnGeO5", "space_group": "P4/nmm", "property": "effective masses", "method": {"name": "r²SCAN without spin–orbit coupling or phonons, as the bare bands' conductivity masses, averaged over each edge's carriers at 300 K", "program": "The DFT code and BoltzTraP2 26.3.1", "known_error": "We have no test on bands as narrow as its holes', whose masses depend strongly on the functional, and whose real carriers often hop as small polarons, while in our tests the electrons' masses of 12 semiconductors were 8% off HSE06's."}, "notes": ["A carrier's mass is the harmonic mean over directions.", "The distance to the next band is the least at one k-point, among the states within 0.1 eV of the edge.", "The remaining notes are on the crystal's structure and ground state.", "The gap in r²SCAN is typically 20 to 30% too narrow, by our tests."], "caution": "Some of these results are doubtful; see the notes after them.", "values": {"electron_mass_mₑ": 0.34, "electron_masses_by_direction_mₑ": {"in the ab plane": 0.32, "along c": 0.39}, "electron_density_of_states_mass_mₑ": 0.34, "effective_density_of_conduction_states_at_300_K_per_cm3": 4.9e+18, "conduction_bottom_at": "Γ", "distance_to_the_next_conduction_band_eV": 1.6, "hole_mass_mₑ": 19, "hole_masses_by_direction_mₑ": {"in the ab plane": 23, "along c": 14}, "hole_density_of_states_mass_mₑ": 37, "effective_density_of_valence_states_at_300_K_per_cm3": 5.7e+21, "valence_top_at": "Z", "distance_to_the_next_valence_band_eV": 0.0}, "structure": {"origin_choice": 2, "cell": {"a": 6.686, "c": 5.274}, "sites": [["Na", "4d", 0, 0, 0], ["Sn", "2c", 0.25, 0.25, 0.4446], ["Ge", "2b", 0.75, 0.25, 0.5], ["O", "2c", 0.25, 0.25, 0.8099], ["O", "8i", 0.25, 0.5391, 0.3034]], "relaxed_in": "r²SCAN", "starting_structure": "a calculated one from the Open Quantum Materials Database"}, "ground_state": {"method": "r²SCAN", "program": "dft", "energy_above_hull_meV_per_atom": 45, "magnetic_order": "none"}, "notes_on_the_results": {"notes": ["Two bands meet at the valence top, to within 5 meV.", "HSE06 puts the valence top at Γ, so the holes' masses may differ from these."]}, "run_times": {"this_property": ["r²SCAN single point with band energies, 3 runs (18 atoms, 48 k-points): from 11 s (bands at 1 k-point) to 30 s (bands at 36 k-points) on 4 vCPUs (Intel Xeon), summing to 62 s.", "r²SCAN single point with band energies, 4 runs (18 atoms, 48 k-points): from 5 s (bands at 184 k-points) to 20 s (bands at 320 k-points) on 16 vCPUs, summing to 37 s.", "BoltzTraP2, band interpolation and Boltzmann transport (18 atoms, 6 bands, 282 irreducible k-points): 10 s on 4 vCPUs (AMD EPYC).", "Together these used 15 vCPU-minutes."]}}